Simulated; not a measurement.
{"formula": "Sc8CAs3S3", "space_group": "R-3m", "property": "orbital make-up of the electronic states", "method": {"name": "r²SCAN, with Löwdin's projections of the states", "program": "our DFT code", "known_error": "In our tests on 61 crystals, our DFT code and VASP agreed within 0.05 eV on a centre and 1 point on a share nine times in ten, but another choice of orbitals often changes a share by 10 to 60% of itself, and typically moves a centre by 0.1 eV, or by 0.3 for an early metal's d and 0.7 for a metal's p."}, "notes": ["Our DFT code projects the states on free atoms' orbitals, made orthogonal by Löwdin's method, and our own script averages over energy, so counts and shares are approximate.", "A shell's centre is the mean energy of the middle 80% of its filled states, over all its element's atoms, and its marks are the means around their 10% and 90% points. Its count includes its share of the bonds, so a formally empty shell has one too.", "Energies are from the Fermi level, and states are counted down to −17 eV. A shell may have gaps between its marks, so its centre is a mean and needn't be a level. Weight in a distant band can pull a mark far out, and the centre too.", "Densities of states are of both spins, and are converged to about 5%, except beside narrow peaks and in dips. Those at the Fermi level are averaged over about 0.1 eV, so beside a steep edge they take in its tail.", "The rest of the states lies in shells that aren't named, such as most elements' outer s, or in no orbital, as between the atoms. Most metals' empty p shells aren't projected on, so their neighbours' counts and shares take in part of that weight.", "The d shell of Sc is wide enough to take in part of the neighbours' states, so its weight in the filled states and at the Fermi level can be too high."], "values": {"filled_shells": {"Sc 3d": {"electrons_per_atom": 1.9, "centre_eV": -2.94, "lower_mark_eV": null, "upper_mark_eV": -0.2}, "C 2p": {"electrons_per_atom": 3.5, "centre_eV": -2.7, "lower_mark_eV": -3.8, "upper_mark_eV": -2.3}, "As 4s": {"electrons_per_atom": 1.5, "centre_eV": -11.44, "lower_mark_eV": -11.9, "upper_mark_eV": -10.5}, "As 4p": {"electrons_per_atom": 4.1, "centre_eV": -3.26, "lower_mark_eV": -5.0, "upper_mark_eV": -2.0}, "S 3p": {"electrons_per_atom": 4.8, "centre_eV": -5.3, "lower_mark_eV": -6.3, "upper_mark_eV": -3.8}}, "states_at_the_fermi_level_per_eV_per_atom": 0.55, "mean_states_per_eV_per_atom_in_ranges_from_the_fermi_level": {"−1.5 to 0 eV": 0.22, "−0.3 to 0 eV": 0.54, "0 to 0.3 eV": 0.51, "0 to 1.5 eV": 0.63}, "shares_at_the_fermi_level_percent": {"Sc 3d": 85, "As 4p": 3, "S 3p": 2, "the rest": 9}, "states_at_the_fermi_level_per_eV_per_atom_of_its_element": {"Sc 3d": 0.87, "C 2p": 0.031, "As 4s": 0.004, "As 4p": 0.093, "S 3p": 0.06}}, "structure": {"cell": {"a": 7.421, "c": 18.419}, "sites": [["Sc", "6c", 0, 0, 0.2504], ["Sc", "18h", 0.1492, 0.8508, 0.0731], ["C", "3a", 0, 0, 0], ["As", "9d", 0.5, 0, 0.5], ["S", "9e", 0.5, 0, 0]], "relaxed_in": "r²SCAN", "starting_structure": "a calculated one from the Alexandria database"}, "ground_state": {"method": "r²SCAN", "program": "our DFT code", "energy_above_hull_meV_per_atom": 70, "magnetic_order": "none"}, "notes_on_the_results": {"notes": ["Part of Sc 3d lies far down, among the s bands, which pull its lower mark down to −8.3 eV, so that isn't given as a value.", "Within 1.5 eV of the Fermi level the density of states, per eV and atom and averaged over about 0.1 eV, is highest (1.00) at +1.40 eV. Unaveraged, it is under 0.002, as in a gap or a very light band, from about −1.42 to −1.17 eV."]}, "run_times": {"this_property": ["Our DFT code, r²SCAN single point with density of states (15 atoms, 6×6×6 k-mesh, 11×11×11 k-mesh for the density of states): 27 s on 16 vCPUs (AMD EPYC)."]}}